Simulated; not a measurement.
{"formula": "ScWCr4", "space_group": "F-43m", "property": "relaxed structure and formation energy", "method": {"name": "r²SCAN", "program": "dft", "known_error": "On alloys and other crystals with few anions or none in our tests, it missed measured formation enthalpies by 0.05 eV per atom and volumes by 1.5% on average. Its competing phases and elements may have used any of our builds. Put on one zero, their energies agreed within 0.13 meV per atom in nine of ten, but about one magnetic run in fifty ended in another state."}, "notes": ["A learned potential took the relaxation's first steps, and DFT finished it. No distortion of lower symmetry was looked for, except any that an order of spins or orbitals brings, so the crystal may be unstable against one.", "The values with spin–orbit coupling rest on a further run, with no atom moved. All the others leave it out.", "The hull is built from a list of measured and predicted phases of these elements, in the same method. Most of those were relaxed by a learned potential and then loosely by DFT, which in a few left the potential's cell as it was.", "In our tests the cohesive energies of 22 transition metals missed by 0.4 eV per atom on average, and a compound carries its elements' errors in proportion.", "The states at the Fermi level are averaged over about 0.1 eV.", "Our list of phases has no other structure of this formula, so none was compared.", "r²SCAN puts the magnetic metals Cr, Fe and Co too low in energy beside many of their compounds, so one that has been made can seem unstable, most of all where that element is among its competing phases. In our tests, the formation energies of CoSb, Co₂P, Zr₂Co, HfCo₂, FeGe, FeSi and Cr₃Si lay about 0.1 to 0.2 eV per atom above measured ones, but those of Pt's alloys with Cr or Fe (CrPt₃, FePt, FePt₃ and Fe₃Pt) lay about as far below."], "structure": {"cell": {"a": 6.885}, "sites": [["Sc", "4a", 0, 0, 0], ["W", "4c", 0.25, 0.25, 0.25], ["Cr", "16e", 0.6247, 0.6247, 0.6247]], "relaxed_in": "r²SCAN", "before_relaxation": {"source": "a calculated one from the Alexandria database", "space_group": "F-43m", "cell": {"a": 6.924}, "sites": [["Sc", "4a", 0, 0, 0], ["W", "4c", 0.25, 0.25, 0.25], ["Cr", "16e", 0.6247, 0.6247, 0.6247]]}}, "values": {"formation_energy_eV_per_atom": 0.244, "energy_above_hull_meV_per_atom": 244, "cohesive_energy_eV_per_atom": 4.08, "band_gap_eV": 0.0, "states_at_fermi_level_per_eV_per_atom": 0.54, "unenhanced_sommerfeld_coefficient_mJ_per_K2_per_mol_of_atoms": 1.28, "density_g_per_cm3": 8.89, "volume_Å3_per_atom": 13.6, "magnetic_order": "none", "formation_energy_with_spin_orbit_eV_per_atom": 0.249, "band_gap_with_spin_orbit_eV": 0.0, "states_at_fermi_level_with_spin_orbit_per_eV_per_atom": 0.55, "dimensions_of_bonding": 3, "is_polar": false, "nearest_neighbours_Å": {"Cr–Cr": 2.43, "Sc–Cr": 2.85, "W–Cr": 2.85}, "neighbours": {"Sc": "12 Cr at 2.85 Å and 4 W at 2.98 Å", "W": "12 Cr at 2.85 Å and 4 Sc at 2.98 Å", "Cr": "6 Cr (3 at 2.43 and 3 at 2.44 Å), 3 W at 2.85 Å and 3 Sc at 2.85 Å [icosahedron]"}, "lowest_mixture_of_other_formulas": [{"formula": "Cr", "share_of_atoms": 0.667}, {"formula": "Sc", "share_of_atoms": 0.167}, {"formula": "W", "share_of_atoms": 0.167}], "energy_above_that_mixture_meV_per_atom": 244}, "notes_on_the_results": {"notes": ["The formation energy is relative to hcp Sc (ferromagnetic in r²SCAN, unlike the real metal; the moments lower that metal by about 40 meV per Sc atom), bcc W and antiferromagnetic bcc Cr.", "No lower state came from starting with parallel or opposed spins."]}, "run_times": {"relaxation_and_ground_state": ["The learned potential PET-OMat, first guess at the structure, which DFT may not use (6 atoms): 11 s on 4 vCPUs (Intel Xeon).", "r²SCAN single point, 19 runs: from 6 s (6 atoms, 7×7×7 k-mesh, light settings) to 47 s (12 atoms, 216 k-points, spin-polarised, light settings) on 4 vCPUs (AMD EPYC), summing to 6.8 min.", "r²SCAN relaxation (6 atoms, 8×8×8 k-mesh, 4 steps): 11 s on 4 vCPUs (AMD EPYC).", "r²SCAN relaxation, 3 runs (12 atoms): from 18 s (256 k-points, 5 steps) to 55 s (216 k-points, spin-polarised, 9 steps) on 16 vCPUs (AMD EPYC), summing to 2.0 min.", "r²SCAN single point with band energies (6 atoms, 8×8×8 k-mesh, bands at 108 k-points): 14 s on 4 vCPUs (AMD EPYC).", "r²SCAN single point with density of states (6 atoms, 6×6×6 k-mesh, 12×12×12 k-mesh for the density of states): 12 s on 4 vCPUs (AMD EPYC).", "r²SCAN+SOC single point with density of states (6 atoms, 6×6×6 k-mesh, 12×12×12 k-mesh for the density of states): 9 s on 16 vCPUs (AMD EPYC).", "Together these used 66 vCPU-minutes."]}}